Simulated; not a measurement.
{"formula": "Cr3Pd12Cu", "space_group": "P4/mmm", "property": "electric field gradients and quadrupole couplings", "method": {"name": "r²SCAN", "program": "our DFT code", "known_error": "In our tests on 74 crystals, none a known magnet or with a U, 83 quadrupole couplings lay typically 10% from the measured ones, but small ones can be far off, and in four salts with nearly degenerate d orbitals Fe's Mössbauer splittings were mostly 1.6 to 3 times too large."}, "notes": ["The gradients are for atoms at rest. Vzz is the tensor's principal value of largest size. A coupling is the size of eQVzz/h, for the isotope's tabulated quadrupole moment Q (Stone, IAEA, INDC(NDS)-0833, 2021). A site's number counts its element's sites in the structure's order.", "The gradients are those of the magnetic state, whose order, uneven filling of the orbitals or slight distortion can give a site a gradient or an asymmetry that the structure's symmetry forbids. Where it makes a site's atoms differ, the largest is given. An NQR line leaves out the hyperfine field of that order, which would split it.", "The remaining notes are on the crystal's structure and ground state.", "r²SCAN puts the magnetic metals Cr, Fe and Co too low in energy beside many of their compounds, so one that has been made can seem unstable, most of all where that element is among its competing phases.", "r²SCAN can give a metal moments that are too large, or that the real one lacks, and can choose the wrong order."], "caution": "Some of these results are doubtful; see the notes after them.", "values": {"sites": {"Cr1": {"Vzz_1e21_V_per_m2": -0.38, "asymmetry": 0.0, "isotope": "53Cr", "quadrupole_coupling_size_MHz": 1.37, "highest_NQR_line_MHz": 0.685}, "Cr2": {"Vzz_1e21_V_per_m2": 0.71, "asymmetry": 0.0, "isotope": "53Cr", "quadrupole_coupling_size_MHz": 2.56, "highest_NQR_line_MHz": 1.28}, "Pd1": {"Vzz_1e21_V_per_m2": -4.22, "asymmetry": 0.0, "isotope": "105Pd", "quadrupole_coupling_size_MHz": 67.4, "highest_NQR_line_MHz": 20.2}, "Pd2": {"Vzz_1e21_V_per_m2": 1.32, "asymmetry": 0.0, "isotope": "105Pd", "quadrupole_coupling_size_MHz": 21.0, "highest_NQR_line_MHz": 6.31}, "Pd3": {"Vzz_1e21_V_per_m2": -3.72, "asymmetry": 0.0, "isotope": "105Pd", "quadrupole_coupling_size_MHz": 59.4, "highest_NQR_line_MHz": 17.8}, "Pd4": {"Vzz_1e21_V_per_m2": -3.71, "asymmetry": 0.0, "isotope": "105Pd", "quadrupole_coupling_size_MHz": 59.1, "highest_NQR_line_MHz": 17.7}, "Pd5": {"Vzz_1e21_V_per_m2": -1.43, "asymmetry": 0.08, "isotope": "105Pd", "quadrupole_coupling_size_MHz": 22.8, "highest_NQR_line_MHz": 6.84}, "Cu": {"Vzz_1e21_V_per_m2": 0.28, "asymmetry": 0.0, "Vzz_axis": "along c", "isotope": "63Cu", "quadrupole_coupling_size_MHz": 1.46, "highest_NQR_line_MHz": 0.732}}}, "structure": {"cell": {"a": 3.882, "c": 15.496}, "sites": [["Cr", "1a", 0, 0, 0], ["Cr", "2g", 0, 0, 0.2528], ["Pd", "1c", 0.5, 0.5, 0], ["Pd", "1d", 0.5, 0.5, 0.5], ["Pd", "2h", 0.5, 0.5, 0.2519], ["Pd", "4i", 0, 0.5, 0.1264], ["Pd", "4i", 0, 0.5, 0.3772], ["Cu", "1b", 0, 0, 0.5]], "relaxed_in": "r²SCAN", "starting_structure": "a calculated one from the Alexandria database"}, "ground_state": {"method": "r²SCAN", "program": "our DFT code", "energy_above_hull_meV_per_atom": 4, "magnetic_order": "antiferromagnetic"}, "notes_on_the_results": {"notes": ["At Cu, a coarser mesh of k-points changes the gradient by 11%.", "By Löwdin's projections, Cu's d orbitals hold 9.78 electrons, and dxy + dx²−y² − (dxz + dyz)/2 − dz² is 0.00, with z along the axis of Vzz. These counts move charge from anions to cations, so they compare only between sites with like neighbours, and to about 0.03 electron. A positive imbalance makes Vzz more positive, but uneven p orbitals, which aren't counted, often outweigh it.", "The gradient at Pd1, Pd2, Pd3, Pd4 and Pd5 is what is left of large parts that cancel. In our repeats of gradients over 0.3 × 10²¹ V/m² that passed our other checks, our DFT code's and VASP's sizes differed by over a quarter at 3 of 36 sites of Pd and 12 of 55 of Pt.", "At Cr1, Cr2, Pd1, Pd2, Pd3, Pd4 and Pd5, a coarser mesh of k-points may change the gradient by up to a quarter, or by 0.04 × 10²¹ V/m² where it is small."]}, "run_times": {"this_property": ["Our DFT code, r²SCAN single point with electric field gradients, 2 runs (32 atoms, spin-polarised): 89 s (128 k-points) and 3.0 min (256 k-points) on 16 vCPUs.", "Our DFT code, r²SCAN single point (32 atoms, 324 k-points, spin-polarised): 5.5 min on 16 vCPUs (Intel Xeon).", "Together these used 2.6 vCPU-hours."]}}